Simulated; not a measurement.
{"formula": "NbRuB", "space_group": "P-62m", "property": "relaxed structure and formation energy", "method": {"name": "r²SCAN", "program": "dft", "known_error": "On alloys and other crystals with few anions or none in our tests, it missed measured formation enthalpies by 0.05 eV per atom and volumes by 1.5% on average. Its competing phases and elements may have used any of our builds. Put on one zero, their energies agreed within 0.13 meV per atom in nine of ten, but about one magnetic run in fifty ended in another state."}, "notes": ["A learned potential took the relaxation's first steps, and DFT finished it. No distortion of lower symmetry was looked for, except any that an order of spins or orbitals brings, so the crystal may be unstable against one.", "The hull is built from a list of measured and predicted phases of these elements, in the same method. Most of those were relaxed by a learned potential and then loosely by DFT, which in a few left the potential's cell as it was.", "In our tests the cohesive energies of 22 transition metals missed by 0.4 eV per atom on average, and a compound carries its elements' errors in proportion.", "The states at the Fermi level are averaged over about 0.1 eV.", "A label such as B1 counts that element's sites, in the structure's order.", "The formation energy is relative to bcc Nb, hcp Ru and α-rhombohedral B."], "caution": "Some of these results are doubtful; see the notes after them.", "structure": {"cell": {"a": 6.273, "c": 3.231}, "sites": [["Nb", "3f", 0.4123, 0, 0], ["Ru", "3g", 0.755, 0, 0.5], ["B", "1a", 0, 0, 0], ["B", "2d", "1/3", "2/3", 0.5]], "relaxed_in": "r²SCAN", "before_relaxation": {"source": "a guess, made by putting other elements into another crystal's structure, and relaxing or resizing it with learned potentials", "space_group": "P-62m", "cell": {"a": 6.26, "c": 3.266}, "sites": [["Nb", "3f", 0.4156, 0, 0], ["Ru", "3g", 0.7546, 0, 0.5], ["B", "1a", 0, 0, 0], ["B", "2d", "1/3", "2/3", 0.5]]}}, "values": {"formation_energy_eV_per_atom": -0.585, "energy_above_hull_meV_per_atom": 51, "cohesive_energy_eV_per_atom": 6.89, "band_gap_eV": 0.0, "states_at_fermi_level_per_eV_per_atom": 0.55, "unenhanced_sommerfeld_coefficient_mJ_per_K2_per_mol_of_atoms": 1.31, "density_g_per_cm3": 9.26, "volume_Å3_per_atom": 12.24, "magnetic_order": "ferromagnetic", "kind_of_order_is_decided_in_this_method": false, "net_moment_μB_per_formula_unit": 0.12, "dimensions_of_bonding": 3, "is_polar": false, "nearest_neighbours_Å": {"Ru–B": 2.23, "Nb–B": 2.49}, "neighbours": {"Nb": "5 B (4 at 2.49 and 1 at 2.59 Å), 6 Ru (2 at 2.69 and 4 at 2.77 Å) and 6 Nb (2 at 3.23 and 4 at 3.28 Å)", "Ru": "4 B (2 at 2.23 and 2 at 2.42 Å), 2 Ru at 2.66 Å and 6 Nb (2 at 2.69 and 4 at 2.77 Å) [RuB₄ tetrahedron, angles 93 to 117°]", "B1": "6 Ru at 2.23 Å and 3 Nb at 2.59 Å [BRu₆Nb₃ tricapped trigonal prism]", "B2": "3 Ru at 2.42 Å and 6 Nb at 2.49 Å"}, "lowest_mixture_of_other_formulas": [{"formula": "Nb7Ru6B8", "space_group": "P6/m", "share_of_atoms": 0.636, "formation_energy_eV_per_atom": -0.673, "structure_is_from": "the Materials Project"}, {"formula": "Nb3Ru5B2", "space_group": "P4/mbm", "share_of_atoms": 0.303, "formation_energy_eV_per_atom": -0.517, "structure_is_from": "the Materials Project"}, {"formula": "NbB", "space_group": "Cmcm", "share_of_atoms": 0.061, "formation_energy_eV_per_atom": -0.851, "structure_is_from": "the Materials Project"}], "energy_above_that_mixture_meV_per_atom": 51}, "measured": ["Measured on NbRuB (Pmma): band gap 0 eV (a metal, no gap)."], "notes_on_the_results": {"notes": ["Another state ties with parallel spins, which are shown by convention.", "Another structure of this formula, one from the Materials Project in space group Pmma, lies 42 meV per atom below the crystal. That structure has a formation energy of −0.627 eV per atom and 12.2 Å³ per atom, and is listed with 18 atoms in its primitive cell. On its own mesh of k-points, that structure's gap is zero in r²SCAN. The Materials Project or the COD lists a sample in that space group.", "The relaxed crystal is itself among the listed phases, one built by analogy with a form of NbFeB.", "The magnetic order is undecided, since the lowest states are too close to rank with confidence. DFT often gives a metal weak moments that the real one lacks, so this one's may not be real."]}, "run_times": {"relaxation_and_ground_state": ["The learned potential PET-MAD, first guess at the structure, which DFT may not use (9 atoms): 16 s on 4 vCPUs (AMD EPYC).", "r²SCAN single point, 10 runs: from 11 s (9 atoms, 112 k-points, spin-polarised) to 56 s (9 atoms, 960 k-points, spin-polarised) on 4 vCPUs (Intel Xeon), summing to 4.5 min.", "r²SCAN single point, 4 runs (18 atoms, spin-polarised): from 12 s (198 k-points, light settings) to 29 s (480 k-points) on 16 vCPUs, summing to 78 s.", "r²SCAN relaxation, 6 runs (9 atoms): from 15 s (960 k-points, 7 steps) to 21 s (432 k-points, spin-polarised, 6 steps) on 16 vCPUs, summing to 1.7 min.", "r²SCAN single point with band energies (9 atoms, 960 k-points, bands at 196 k-points, spin-polarised): 16 s on 16 vCPUs (AMD EPYC).", "Together these used 72 vCPU-minutes."]}}